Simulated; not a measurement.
{"formula": "Ti3Se", "space_group": "P4_2/n", "property": "relaxed structure and formation energy", "method": {"name": "r²SCAN", "program": "dft", "known_error": "On compounds other than oxides and halides in our tests, it missed measured formation enthalpies by 0.06 eV per atom and volumes by 1.6% on average. Its competing phases and elements may have used any of our builds. Put on one zero, their energies agreed within 0.13 meV per atom in nine of ten, but about one magnetic run in fifty ended in another state."}, "notes": ["A learned potential took the relaxation's first steps, and DFT finished it. No distortion of lower symmetry was looked for, except any that an order of spins or orbitals brings, so the crystal may be unstable against one.", "The hull is built from a list of measured and predicted phases of these elements, in the same method. Most of those were relaxed by a learned potential and then loosely by DFT, which in a few left the potential's cell as it was.", "In our tests the cohesive energies of 22 transition metals missed by 0.4 eV per atom on average, and a compound carries its elements' errors in proportion.", "The states at the Fermi level are averaged over about 0.1 eV.", "A label such as Ti1 counts that element's sites, in the structure's order.", "The formation energy is relative to ω-Ti (lower in r²SCAN than its usual form) and trigonal Se."], "caution": "Some of these results are doubtful; see the notes after them.", "values": {"formation_energy_eV_per_atom": -0.703, "energy_above_hull_meV_per_atom": 2, "cohesive_energy_eV_per_atom": 4.85, "band_gap_eV": 0.0, "states_at_fermi_level_per_eV_per_atom": 0.68, "unenhanced_sommerfeld_coefficient_mJ_per_K2_per_mol_of_atoms": 1.6, "density_g_per_cm3": 5.69, "volume_Å3_per_atom": 16.23, "magnetic_order": "antiferromagnetic", "kind_of_order_is_decided_in_this_method": true, "net_moment_μB_per_formula_unit": 0.0, "dimensions_of_bonding": 3, "is_polar": false, "nearest_neighbours_Å": {"Ti–Se": 2.53}, "neighbours": {"Ti1": "3 Se (1 at 2.53, 1 at 2.63 and 1 at 2.69 Å) and 10 Ti at 2.82 to 3.16 Å", "Ti2": "4 Se at 2.59 to 2.65 Å and 8 Ti at 2.82 to 3.09 Å", "Ti3": "2 Se at 2.57 and 2.61 Å and 12 Ti at 2.67 to 3.19 Å", "Se": "9 Ti at 2.53 to 2.69 Å"}, "lowest_mixture_of_other_formulas": [{"formula": "Ti45Se16", "space_group": "C2/m", "share_of_atoms": 0.953, "formation_energy_eV_per_atom": -0.739, "structure_is_from": "the Materials Project"}, {"formula": "Ti", "share_of_atoms": 0.047}], "energy_above_that_mixture_meV_per_atom": 2}, "structure": {"origin_choice": 2, "cell": {"a": 10.053, "c": 5.139}, "sites": [["Ti", "8g", 0.0348, 0.5667, 0.2357], ["Ti", "8g", 0.1052, 0.224, 0.0378], ["Ti", "8g", 0.1475, 0.6655, 0.7054], ["Se", "8g", 0.0448, 0.2121, 0.5388]], "relaxed_in": "r²SCAN", "before_relaxation": {"source": "a guess, made by putting other elements into another crystal's structure, and relaxing or resizing it with learned potentials", "space_group": "P4_2/n", "origin_choice": 2, "cell": {"a": 10.118, "c": 5.074}, "sites": [["Ti", "8g", 0.0337, 0.569, 0.236], ["Ti", "8g", 0.1073, 0.2242, 0.0377], ["Ti", "8g", 0.1477, 0.6686, 0.7096], ["Se", "8g", 0.044, 0.2103, 0.5392]]}}, "notes_on_the_results": {"notes": ["Through its 3 Se, Ti1 shares edges with 3 Ti, and corners with 18 Ti (Ti–Se–Ti 66 to 136°). Through its 4 Se, Ti2 shares edges with 7 Ti, and corners with 18 Ti (Ti–Se–Ti 66 to 153°). Through its 2 Se, Ti3 shares corners with 16 Ti (Ti–Se–Ti 66 to 145°).", "Another structure of this formula, one from Alexandria in space group Cmcm, lies 1 meV per atom above the crystal, which counts as a tie, and has nearly the same volume.", "The relaxed crystal is itself among the listed phases, one built by analogy with a form of Ti₃Si.", "DFT often gives a metal weak moments that the real one lacks, so this one's may not be real."]}, "run_times": {"relaxation_and_ground_state": ["The learned potential PET-MAD, first guess at the structure, which DFT may not use (32 atoms): 13 s on 4 vCPUs (AMD EPYC).", "r²SCAN single point, 21 runs: from 7 s (32 atoms, 72 k-points, light settings) to 2.6 min (32 atoms, 180 k-points, spin-polarised) on 16 vCPUs, summing to 20 min.", "r²SCAN relaxation, 4 runs (32 atoms): from 19 s (72 k-points, 4 steps) to 5.3 min (72 k-points, spin-polarised, 6 steps) on 16 vCPUs, summing to 10 min.", "r²SCAN single point with band energies (32 atoms, 180 k-points, bands at 153 k-points, spin-polarised): 2.4 min on 16 vCPUs (AMD EPYC).", "Together these used 8.6 vCPU-hours."]}}